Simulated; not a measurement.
{"series": "B on Sb's site in different crystals, at a charge of −2, as a scatterer of heat", "what_changes": "the host, in order of its own conductivity", "about": "These values are gathered from the members' own records, and the series may have further members that aren't given here. A pair of members is compared in the methods that have both. The methods disagree on it if two put it in opposite orders, each by more than any stated margin, and it's otherwise too close to tell if one is within that margin. Signs are counted likewise. A percentage is null where the mean size is within the margin. Agreement between methods doesn't show that they're right.", "quantities": [{"quantity": "the thermal resistivity that 1e20 defects per cm³ add at 300 K, in m K/kW", "methods_and_checks": ["Each value is from VASP's force constants in that method, our T-matrix for one defect, and phono3py's Boltzmann equation, with our own sum over the three lowest branches. HSE06 and PBEsol take part of their force constants from r²SCAN, so the three aren't independent. Scattering by free carriers is left out, and for dopants that give them the measured added resistivity is typically four times r²SCAN's. For other impurities r²SCAN's is typically off by a factor of 1.6, either way. Both missed our pass mark of 1.5. Defects nearly always lower the conductivity, so the tally of signs says little here."]}, {"quantity": "the fall in the conductivity, as a mean over directions, at 300 K with 1e20 defects per cm³, in per cent", "methods_and_checks": ["Each value is from VASP's force constants in that method, our T-matrix for one defect, and phono3py's Boltzmann equation, with our own sum over the three lowest branches. HSE06 and PBEsol take part of their force constants from r²SCAN, so the three aren't independent. Scattering by free carriers is left out, and for dopants that give them the measured added resistivity is typically four times r²SCAN's. For other impurities r²SCAN's is typically off by a factor of 1.6, either way. Both missed our pass mark of 1.5. Defects nearly always lower the conductivity, so the tally of signs says little here."]}, {"quantity": "the guest's mean stiffness against being moved alone, as a change in per cent from that of the atom that it replaces", "methods_and_checks": ["Each value is from VASP's force constants in that method, our T-matrix for one defect, and phono3py's Boltzmann equation, with our own sum over the three lowest branches. HSE06 and PBEsol take part of their force constants from r²SCAN, so the three aren't independent. Scattering by free carriers is left out, and for dopants that give them the measured added resistivity is typically four times r²SCAN's. For other impurities r²SCAN's is typically off by a factor of 1.6, either way. Both missed our pass mark of 1.5."]}]}